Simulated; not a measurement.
{"material": "amorphous SiO₂/largely crystalline HfO₂ with an oxide layer of 75% B and 25% P", "family": "dipole layers between amorphous silica and largely crystalline hafnia", "design": {"dopant": "P", "codopant": "B", "share": 75}, "added_cations_1e14_per_cm2": {"B": 5.44, "P": 1.81}, "method": "Learned potentials made this structure. NEP89 quenched the two films, and PET-MAD relaxed them, and then, with every mass set to 25 u, melted the middle of the stack at 5000 K, held it at 3200 K for 4.5 ps, cooled it to 1400 K in 9 ps and then to 100 K, and relaxed it. r²SCAN at 500 eV (PAW, Γ point, dipole correction) then relaxed it for up to 12 steps, towards 0.12 eV/Å. Atoms tagged 0 stayed where the potentials put them, and those tagged 2 moved as one body. The undoped stacks' and crystalline oxides' values were calculated beforehand in the DFT code, with the same PAW files. A threshold shift is the vacuum step of a blank, which is the same stack with a layer of HfO₂, less this stack's. In trials with P alone, no chain of bonds joined the silica to the hafnia in 3 of 16 cells. The shift of such a cell is that of two separate faces with the oxide between them, and not of a bonded gate stack.", "check_against_measurements": "This method missed its check: for six elements, differences between mean shifts were 0.32 V off, where 0.25 was allowed and predicting no change gives 0.44. That supports a large change's direction, and not its size. The other quantities are unchecked. No measured shift was compared for B. No measured shift was compared for P.", "limits": "There is no silicon channel, gate metal or fixed charge, and the layer was put at the interface by hand. The potentials have no explicit long-range electrostatics. PET-MAD's energies favour large dipoles more than r²SCAN's do, so it probably exaggerates differences between layers. The slab's free faces can set its gap. The melt's height is fixed by an assumed volume for each oxide, which the added thickness mostly repeats.", "note": "This is one small glass. Its step scatters from glass to glass by 0.6 to 1.2 V, depending on the layer, so only the mean of many is a prediction. A state's shares are as the DFT code divides it among the atoms, and another division would give other shares.", "zero_of_the_shifts": "The blank only adds HfO₂ to HfO₂, which should shift nothing, yet its vacuum step lies 0.26 ± 0.05 V from that of the stack with no layer, for an unknown cause. So the zero of these shifts is unsure by about that much, and those from the blank were mostly more negative than the measured ones.", "threshold_shift_of_all_cells_V": {"mean": -0.31, "standard_error": 0.099, "cells": 124, "mean_from_the_stack_with_no_layer": -0.061}, "r2SCAN": {"vacuum_step_hafnia_less_silica_eV": -0.983, "slab_gap_eV": 4.253, "highest_filled_state_shares": {"Si": 0.0, "O": 0.96, "Hf": 0.04, "B": 0.0, "P": 0.0}, "lowest_empty_state_shares": {"Si": 0.0, "O": 0.42, "Hf": 0.57, "B": 0.0, "P": 0.0}, "threshold_shift_V": -1.159, "largest_force_left_eV_per_angstrom": 0.059, "dopants": {"B": {"effective_coordination_number": 3.12, "oxygen_bond_angstrom": 1.387, "share_of_its_oxygens_on_Si": 0.47, "share_of_its_oxygens_on_Hf": 0.35}, "P": {"effective_coordination_number": 3.9, "oxygen_bond_angstrom": 1.534, "share_of_its_oxygens_on_Si": 0.25, "share_of_its_oxygens_on_Hf": 0.38}}, "Si_O_Si_bridges": 42, "oxygens_on_one_Si": 12, "O_O_bonds": 0}, "structure_from_the_learned_potentials": {"cell_angstrom": [10.5, 10.5, 29.0], "elements": "Si Si O O O Si O Si Si O O Si O O Si O O O O O O Si O O Si Si Si Si O O O Si O O O O Si O Si O O O O O Si O O O Si O O Si O Si O O Si O O O Si O Si O O O O O Si O Si O Hf O Hf O O O O O O O O O Hf Hf Hf Hf O O O O O O O Hf Hf Hf O O O O O Hf Hf O O O O Hf O Hf O O O Hf O Hf Hf O Hf O O Hf O O O O Hf Hf Hf O Hf O O O O O Hf O Hf O O O O B B B O O O B O O P P B O O O O O B O O O", "tags": "1101001110111000010010110100001001100010000000110111110001011111001110111111111111212121212221121122212222212222121221221212122121211121211112221111111111111111111111", "positions_angstrom": [[1.268, 4.037, 13.583], [5.638, 7.426, 9.422], [6.332, 1.3, 5.112], [2.105, 2.672, 13.711], [5.314, 8.679, 8.319], [4.929, 1.329, 5.965], [3.504, 0.748, 12.482], [8.793, 3.7, 10.349], [9.294, 9.857, 10.0], [9.841, 3.925, 6.839], [7.382, 3.447, 11.091], [7.626, 0.178, 12.557], [4.813, 2.33, 10.901], [1.359, 10.039, 5.358], [8.41, 9.022, 7.306], [3.289, 8.158, 5.538], [5.456, 6.79, 6.335], [9.776, 2.476, 10.901], [3.045, 9.826, 7.551], [9.927, 9.384, 6.877], [4.375, 6.512, 9.903], [8.284, 3.799, 7.3], [10.373, 0.437, 9.468], [8.401, 0.06, 11.153], [10.483, 0.13, 6.003], [0.76, 5.431, 10.965], [7.74, 1.018, 5.886], [6.879, 6.454, 7.029], [4.402, 2.863, 6.045], [0.426, 1.409, 6.873], [9.752, 5.003, 10.503], [3.821, 6.833, 6.318], [3.861, 0.31, 5.275], [1.405, 0.215, 14.026], [7.95, 8.351, 14.88], [8.003, 7.577, 6.701], [0.567, 2.962, 7.265], [3.082, 6.84, 7.796], [0.507, 1.827, 10.027], [7.867, 2.301, 6.872], [8.279, 9.181, 8.898], [9.19, 0.723, 5.132], [6.716, 6.516, 8.649], [3.444, 5.372, 5.691], [4.472, 10.071, 8.324], [1.948, 3.514, 6.69], [2.504, 8.39, 14.531], [4.106, 0.06, 9.856], [2.856, 9.693, 5.921], [1.39, 4.392, 12.004], [6.739, 1.504, 12.639], [3.275, 5.764, 8.975], [6.318, 7.805, 10.819], [1.396, 9.46, 15.029], [8.104, 3.951, 8.892], [0.556, 2.949, 8.883], [3.469, 4.04, 6.641], [10.227, 8.688, 10.592], [7.447, 10.14, 6.668], [8.687, 7.64, 12.053], [6.11, 2.772, 11.79], [2.045, 1.639, 10.547], [2.698, 1.198, 13.839], [7.861, 4.271, 13.708], [3.98, 4.497, 8.146], [5.157, 0.792, 7.499], [1.877, 5.527, 9.76], [6.681, 9.4, 12.705], [3.597, 1.202, 10.923], [7.414, 4.981, 6.604], [7.093, 7.913, 12.204], [0.44, 6.824, 11.732], [7.471, 3.68, 19.488], [0.14, 7.528, 17.927], [7.254, 10.372, 17.938], [3.221, 4.669, 16.476], [1.721, 6.603, 16.321], [6.572, 4.134, 17.636], [6.108, 0.708, 16.391], [10.32, 8.937, 14.915], [4.772, 6.57, 17.994], [9.275, 2.83, 20.232], [2.287, 9.518, 23.88], [5.708, 7.818, 20.314], [2.285, 2.834, 22.354], [2.438, 3.711, 18.154], [5.784, 8.083, 22.36], [7.522, 7.06, 19.713], [4.035, 6.68, 21.874], [5.774, 2.663, 20.207], [9.286, 9.514, 23.885], [7.535, 9.202, 22.067], [2.284, 1.458, 23.827], [8.808, 5.42, 19.465], [3.912, 2.277, 17.922], [4.037, 0.169, 23.452], [1.39, 9.221, 18.541], [7.015, 2.558, 16.438], [2.285, 6.708, 23.83], [0.535, 9.201, 22.064], [0.538, 6.681, 21.873], [7.544, 8.505, 18.353], [0.535, 3.952, 22.062], [5.785, 2.835, 22.354], [7.536, 0.167, 23.453], [2.283, 4.266, 23.881], [7.534, 6.682, 21.874], [2.85, 5.024, 19.59], [4.034, 1.43, 21.87], [7.536, 5.418, 23.453], [0.538, 1.43, 21.869], [9.286, 2.834, 22.354], [0.86, 2.568, 17.973], [5.787, 4.263, 23.883], [3.83, 6.591, 15.286], [4.035, 5.418, 23.455], [7.537, 1.43, 21.87], [4.08, 0.184, 16.87], [0.536, 5.417, 23.452], [9.286, 6.705, 23.827], [0.373, 1.768, 19.668], [4.036, 3.952, 22.066], [1.867, 7.823, 19.977], [9.286, 8.084, 22.358], [0.011, 10.409, 19.169], [4.038, 9.204, 22.063], [9.285, 1.454, 23.823], [8.635, 2.836, 15.412], [2.286, 8.084, 22.357], [4.223, 1.4, 19.726], [0.536, 0.169, 23.45], [9.718, 5.936, 16.095], [4.467, 6.171, 19.865], [7.765, 1.88, 18.232], [5.785, 9.512, 23.888], [6.232, 5.291, 19.95], [9.286, 4.264, 23.881], [2.325, 2.42, 20.157], [5.246, 5.453, 16.506], [8.693, 10.254, 16.334], [0.231, 6.419, 19.799], [5.786, 1.452, 23.822], [7.536, 3.952, 22.064], [5.783, 6.703, 23.829], [10.196, 3.859, 13.928], [3.568, 7.974, 15.313], [2.611, 5.688, 15.568], [7.068, 7.259, 14.712], [3.593, 1.052, 15.171], [9.364, 7.803, 20.29], [5.988, 3.873, 15.181], [8.932, 3.689, 14.388], [8.684, 0.034, 13.841], [4.271, 8.839, 16.089], [0.35, 6.266, 16.957], [8.895, 9.536, 15.031], [6.516, 4.053, 13.918], [5.443, 0.1, 18.745], [6.624, 6.968, 13.444], [1.976, 5.177, 14.439], [5.638, 3.86, 12.891], [6.656, 6.599, 15.772], [9.931, 7.698, 11.468], [0.714, 5.219, 18.088], [2.962, 10.421, 18.762], [1.737, 9.799, 16.577]]}, "structure_after_r2SCAN": {"cell_angstrom": [10.5, 10.5, 29.0], "elements": "Si Si O O O Si O Si Si O O Si O O Si O O O O O O Si O O Si Si Si Si O O O Si O O O O Si O Si O O O O O Si O O O Si O O Si O Si O O Si O O O Si O Si O O O O O Si O Si O Hf O Hf O O O O O O O O O Hf Hf Hf Hf O O O O O O O Hf Hf Hf O O O O O Hf Hf O O O O Hf O Hf O O O Hf O Hf Hf O Hf O O Hf O O O O Hf Hf Hf O Hf O O O O O Hf O Hf O O O O B B B O O O B O O P P B O O O O O B O O O", "tags": "1101001110111000010010110100001001100010000000110111110001011111001110111111111111212121212221121122212222212222121221221212122121211121211112221111111111111111111111", "positions_angstrom": [[1.239, 3.923, 13.634], [5.639, 7.428, 9.42], [6.332, 1.3, 5.112], [2.065, 2.545, 13.722], [5.314, 8.679, 8.319], [4.929, 1.329, 5.965], [3.465, 0.658, 12.49], [8.781, 3.684, 10.355], [9.3, 9.826, 10.014], [9.841, 3.925, 6.839], [7.367, 3.426, 11.098], [7.625, 0.108, 12.59], [4.808, 2.281, 10.956], [1.359, 10.039, 5.358], [8.41, 9.022, 7.306], [3.289, 8.158, 5.538], [5.456, 6.79, 6.335], [9.76, 2.452, 10.886], [3.045, 9.826, 7.551], [9.927, 9.384, 6.877], [4.38, 6.512, 9.899], [8.284, 3.799, 7.3], [10.374, 0.413, 9.482], [8.422, -0.003, 11.197], [10.483, 0.13, 6.003], [0.766, 5.394, 11.014], [7.74, 1.018, 5.886], [6.879, 6.454, 7.029], [4.402, 2.863, 6.045], [0.426, 1.409, 6.873], [9.759, 4.973, 10.526], [3.821, 6.833, 6.318], [3.861, 0.31, 5.275], [1.384, 0.067, 14.046], [7.913, 8.204, 14.874], [8.003, 7.577, 6.701], [0.567, 2.962, 7.265], [3.082, 6.84, 7.796], [0.505, 1.814, 10.025], [7.867, 2.301, 6.872], [8.279, 9.181, 8.898], [9.19, 0.723, 5.132], [6.716, 6.516, 8.649], [3.444, 5.372, 5.691], [4.472, 10.071, 8.324], [1.948, 3.514, 6.69], [2.424, 8.228, 14.621], [4.1, 0.051, 9.853], [2.856, 9.693, 5.921], [1.364, 4.352, 12.069], [6.766, 1.455, 12.652], [3.273, 5.762, 8.984], [6.33, 7.808, 10.806], [1.341, 9.338, 15.082], [8.104, 3.951, 8.892], [0.556, 2.949, 8.883], [3.469, 4.04, 6.641], [10.217, 8.633, 10.587], [7.447, 10.14, 6.668], [8.678, 7.598, 12.064], [6.119, 2.726, 11.823], [2.042, 1.627, 10.555], [2.664, 1.071, 13.864], [7.857, 4.15, 13.791], [3.98, 4.497, 8.146], [5.157, 0.792, 7.499], [1.896, 5.503, 9.808], [6.663, 9.344, 12.73], [3.584, 1.161, 10.948], [7.414, 4.981, 6.604], [7.08, 7.864, 12.208], [0.433, 6.79, 11.766], [7.346, 3.486, 19.592], [0.035, 7.358, 17.995], [7.165, 10.203, 18.01], [3.176, 4.505, 16.568], [1.674, 6.437, 16.445], [6.49, 3.956, 17.718], [6.036, 0.574, 16.454], [10.264, 8.821, 14.959], [4.799, 6.388, 18.078], [9.153, 2.627, 20.328], [2.151, 9.288, 23.971], [5.578, 7.631, 20.405], [2.149, 2.604, 22.446], [2.335, 3.509, 18.21], [5.648, 7.853, 22.452], [7.38, 6.867, 19.792], [3.899, 6.45, 21.966], [5.652, 2.439, 20.291], [9.15, 9.285, 23.976], [7.399, 8.972, 22.159], [2.148, 1.228, 23.918], [8.67, 5.225, 19.542], [3.787, 2.066, 17.993], [3.901, -0.061, 23.543], [1.317, 9.031, 18.598], [6.988, 2.404, 16.516], [2.149, 6.479, 23.921], [0.399, 8.972, 22.156], [0.402, 6.451, 21.965], [7.439, 8.343, 18.46], [0.399, 3.722, 22.153], [5.649, 2.605, 22.446], [7.4, -0.062, 23.544], [2.147, 4.037, 23.972], [7.398, 6.452, 21.965], [2.78, 4.803, 19.637], [3.898, 1.201, 21.962], [7.4, 5.188, 23.545], [0.402, 1.2, 21.96], [9.15, 2.604, 22.446], [0.732, 2.394, 18.064], [5.651, 4.033, 23.975], [3.767, 6.445, 15.386], [3.899, 5.188, 23.547], [7.401, 1.2, 21.961], [4.013, 0.058, 16.929], [0.4, 5.188, 23.544], [9.15, 6.475, 23.919], [0.256, 1.573, 19.751], [3.9, 3.722, 22.158], [1.751, 7.614, 20.051], [9.15, 7.854, 22.45], [-0.052, 10.208, 19.246], [3.902, 8.975, 22.154], [9.149, 1.224, 23.914], [8.615, 2.703, 15.499], [2.15, 7.855, 22.449], [4.106, 1.186, 19.814], [0.4, -0.061, 23.542], [9.686, 5.769, 16.131], [4.348, 5.996, 19.937], [7.697, 1.698, 18.312], [5.649, 9.282, 23.98], [6.083, 5.077, 20.065], [9.15, 4.035, 23.973], [2.202, 2.206, 20.236], [5.211, 5.296, 16.563], [8.589, 10.087, 16.381], [0.091, 6.241, 19.885], [5.65, 1.222, 23.913], [7.4, 3.722, 22.156], [5.647, 6.474, 23.921], [10.18, 3.709, 13.993], [3.496, 7.826, 15.401], [2.568, 5.536, 15.671], [7.003, 7.134, 14.692], [3.548, 0.914, 15.2], [9.226, 7.6, 20.376], [5.973, 3.704, 15.238], [8.921, 3.553, 14.472], [8.646, -0.072, 13.898], [4.197, 8.7, 16.164], [0.282, 6.099, 17.036], [8.834, 9.4, 15.069], [6.515, 3.929, 13.989], [5.358, -0.06, 18.8], [6.584, 6.883, 13.407], [1.937, 5.03, 14.536], [5.644, 3.79, 12.944], [6.572, 6.452, 15.734], [9.92, 7.656, 11.481], [0.613, 5.051, 18.175], [2.9, 10.19, 18.837], [1.644, 9.676, 16.636]]}, "run_times": ["melt and quench of 2 cells with the learned potential PET-MAD, 64 runs (166 atoms): 1,981 to 5,864 s each on 4 vCPUs (AMD EPYC, Intel Xeon).", "r²SCAN relaxation, 127 runs (166 atoms): 99 to 917 s each on 16 vCPUs (AMD EPYC, Intel Xeon).", "HSE06 single point, 4 runs (166 atoms): 399 to 1,049 s each on 16 vCPUs (AMD EPYC, Intel Xeon)."]}